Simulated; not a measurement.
{"formula": "NaInW2O8", "space_group": "P2/c", "property": "electric field gradients and quadrupole couplings", "method": {"name": "r²SCAN", "program": "dft", "known_error": "In our tests on 74 crystals, 83 quadrupole couplings of various elements lay typically 10% from the measured ones, and within 25% four times in five, though small ones can be far off."}, "notes": ["The gradients are for atoms at rest. Vzz is the tensor's principal value of largest size. A coupling is the size of eQVzz/h, for the isotope's tabulated quadrupole moment Q (Stone, IAEA, INDC(NDS)-0833, 2021). A site's number counts its element's sites in the structure's order.", "Spin–orbit coupling is left out, which can move the gradients at and beside In and W. In our tests it moved some heavy elements' by next to nothing, and Bi's in Bi₂Se₃ by over half.", "We haven't compared a gradient at W with measurement, so the known error doesn't cover it.", "The remaining notes are on the crystal's structure and ground state.", "In a wide-gap oxide of Ti, V, Nb, Ta, Mo or W, the gap in r²SCAN is typically 0 to 15% below the measured edge of absorption, by our tests."], "caution": "Some of these results are doubtful; see the notes after them.", "structure": {"cell": {"a": 10.077, "b": 5.835, "c": 5.037, "beta": 90.96}, "sites": [["Na", "2e", 0, 0.1829, 0.25], ["In", "2f", 0.5, 0.1859, 0.25], ["W", "4g", 0.2545, 0.3213, 0.7529], ["O", "4g", 0.1405, 0.1298, 0.621], ["O", "4g", 0.1652, 0.4063, 0.059], ["O", "4g", 0.3663, 0.3949, 0.4506], ["O", "4g", 0.3823, 0.1237, 0.8959]], "relaxed_in": "r²SCAN", "starting_structure": "a measured one from the Crystallography Open Database"}, "values": {"sites": {"Na": {"Vzz_1e21_V_per_m2": -0.64, "asymmetry": 0.11, "isotope": "23Na", "quadrupole_coupling_size_MHz": 1.62, "highest_NQR_line_MHz": 0.811}, "In": {"Vzz_1e21_V_per_m2": -5.51, "asymmetry": 0.96, "Vzz_axis": "at 37° to its shortest bond (to O)", "isotope": "115In", "quadrupole_coupling_size_MHz": 103, "highest_NQR_line_MHz": 15.8}, "W": {"Vzz_1e21_V_per_m2": -15.5, "asymmetry": 0.94}, "O1": {"Vzz_1e21_V_per_m2": -2.56, "asymmetry": 0.38, "isotope": "17O", "quadrupole_coupling_size_MHz": 1.58, "highest_NQR_line_MHz": 0.462}, "O2": {"Vzz_1e21_V_per_m2": 2.83, "asymmetry": 0.46, "isotope": "17O", "quadrupole_coupling_size_MHz": 1.75, "highest_NQR_line_MHz": 0.506}, "O3": {"Vzz_1e21_V_per_m2": 5.67, "asymmetry": 0.81, "isotope": "17O", "quadrupole_coupling_size_MHz": 3.51, "highest_NQR_line_MHz": 0.958}, "O4": {"Vzz_1e21_V_per_m2": -4.74, "asymmetry": 0.41, "isotope": "17O", "quadrupole_coupling_size_MHz": 2.93, "highest_NQR_line_MHz": 0.853}}}, "ground_state": {"method": "r²SCAN", "program": "dft", "energy_above_hull_meV_per_atom": 0, "magnetic_order": "none"}, "notes_on_the_results": {"notes": ["By Löwdin's projections, In's p orbital along the axis of Vzz holds 0.40 electrons, and the two across it 0.38 each on average. These counts move charge from anions to cations, so they compare only between sites with like neighbours, and to about 0.03 electron. In our tests an imbalance of under 0.2 electron followed the gradient poorly.", "Where the asymmetry is near 1, Vzz's sign and axis say little."]}, "run_times": {"this_property": ["r²SCAN single point with electric field gradients (24 atoms, 140 k-points): 11 s on 16 vCPUs (AMD EPYC).", "r²SCAN single point (24 atoms, 140 k-points): 13 s on 16 vCPUs (AMD EPYC).", "Together these used 6.4 vCPU-minutes."]}}